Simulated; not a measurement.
{"formula": "HfTiSi", "space_group": "P4/nmm", "property": "magnetic ground state among collinear orders", "method": {"name": "r²SCAN", "program": "dft", "known_error": "On metals with no moment on V to Ni or in an f shell in our tests, it told rightly whether a magnet has a net moment or is an antiferromagnet in 4 of 7, gave moments to 7 of 18 that have no magnetic order, and made weak magnets' moments several times too large. Its competing phases and elements may have used any of our builds. Put on one zero, their energies agreed within 0.13 meV per atom in nine of ten, but about one magnetic run in fifty ended in another state."}, "notes": ["The moments are spins alone, and a site's is that within a sphere whose radius is about 0.4 of its atom's shortest bond.", "The values with spin–orbit coupling rest on a further run, with no atom moved and the spins started along c. All the others leave it out.", "r²SCAN can give a metal moments that are too large, or that the real one lacks, and can choose the wrong order."], "caution": "Some of these results are doubtful; see the notes after them.", "structure": {"origin_choice": 2, "cell": {"a": 3.764, "c": 7.283}, "sites": [["Hf", "2c", 0.25, 0.25, 0.3599], ["Ti", "2a", 0.75, 0.25, 0], ["Si", "2c", 0.25, 0.25, 0.7397]], "relaxed_in": "r²SCAN", "starting_structure": "a calculated one from the Open Quantum Materials Database"}, "values": {"magnetic_order": "antiferromagnetic", "kind_of_order_is_decided_in_this_method": true, "net_moment_μB_per_formula_unit": 0.0, "site_moments_μB": {"Ti": [0.62, -0.62]}, "with_spin_orbit": {"sizes_of_spin_moments_μB": {"Ti": 0.63}}, "without_it_on_the_same_k_points": {"sizes_of_spin_moments_μB": {"Ti": 0.63}}, "list_of_orders": [{"order": "the ground state's order (spins opposed in 1/4 of the Ti–Ti pairs at 2.66 Å, half at 3.76 Å and none at 7.27 Å)", "energy_meV_per_magnetic_atom": -2.2}, {"order": "parallel spins", "energy_meV_per_magnetic_atom": 0}, {"order": "spins opposed in none of the Ti–Ti pairs at 2.66 Å, none at 3.76 Å and all at 7.27 Å", "energy_meV_per_magnetic_atom": 2.4}, {"order": "spins opposed in half of the Ti–Ti pairs at 2.66 Å, all at 3.76 Å and all at 7.27 Å (0.4 μB on Ti)", "energy_meV_per_magnetic_atom": 12.3}]}, "ground_state": {"method": "r²SCAN", "program": "dft", "energy_above_hull_meV_per_atom": 15}, "notes_on_the_results": {"notes": ["By their coarse meshes of k-points, the list's energies can be several meV off.", "The crystal lies 15 meV per atom above another structure of this formula, one from OQMD in space group P-62m.", "Spins are opposed in 1/4 of the Ti–Ti pairs at 2.66 Å and in half at 3.76 Å. The spins form (110) layers 2.7 Å apart, two up and two down.", "This is the lowest state found from ten collinear starts. The list's distances and energies, per Ti, are from rougher runs with fewer k-points, on the structure relaxed from parallel spins. With the two compared states relaxed and with the full k-points, this state lies 7.4 meV per Ti below parallel spins. The list leaves out further states, from +14.6 up.", "In its magnetic order, a distortion strains the crystal by up to 0.4% and shifts atoms by up to 0.01 Å, which is averaged out in the structure that is given."]}}